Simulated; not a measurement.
{"formula": "Ta2Sb2S7", "space_group": "Imm2", "property": "band gap", "method": {"name": "HSE06, without phonons or spin–orbit coupling, but for the values that name the coupling", "program": "dft", "known_error": "In our tests on 27 semiconductors to which it gave under 1 eV, HSE06 missed the measured gap by 0.2 eV on average."}, "notes": ["HSE06's band edges were sought on its k-mesh, at points where the ground state's bands lie at or near their edges, and where its own levels pointed to a narrower gap. So a place that symmetry doesn't fix is usually taken from those bands, and is only rough.", "The change that spin–orbit coupling makes to the gap is from HSE06 made self-consistent with it.", "Coordinates of k are in the reciprocal axes of the conventional cell."], "values": {"band_gap_eV": 0.65, "gap_type": "indirect", "valence_top_at": "near k = (0.27, 0, 0)", "conduction_bottom_at": "zone-boundary point k = (0, 1, 0)", "least_direct_gap_eV": 0.99, "least_direct_gap_at": "near k = (0.24, 0, 0.07)", "band_gap_with_spin_orbit_eV": 0.63, "least_direct_gap_with_spin_orbit_eV": 0.93}, "structure": {"cell": {"a": 3.467, "b": 13.276, "c": 12.176}, "sites": [["Ta", "2a", 0, 0, 0], ["Ta", "2b", 0, 0.5, 0.2583], ["Sb", "4d", 0, 0.2009, 0.5314], ["S", "2a", 0, 0, 0.6011], ["S", "4d", 0, 0.1147, 0.8477], ["S", "4d", 0, 0.3072, 0.1767], ["S", "4d", 0, 0.3909, 0.5844]], "relaxed_in": "r²SCAN+rVV10", "starting_structure": "a calculated one from the Alexandria database"}, "ground_state": {"method": "r²SCAN+rVV10", "program": "dft", "energy_above_hull_meV_per_atom": 108, "band_gap_eV": 0.37, "band_gap_with_spin_orbit_eV": 0.35, "magnetic_order": "none"}, "run_times": {"this_property": ["HSE06 single point with band energies, 2 runs (11 atoms): 13 s (20 k-points, bands at 2 k-points) and 40 s (81 k-points, bands at 9 k-points) on 16 vCPUs (AMD EPYC).", "HSE06 single point (11 atoms, 81 k-points): 24 s on 16 vCPUs (AMD EPYC).", "HSE06+SOC single point with band energies (11 atoms, 20 k-points, bands at 2 k-points): 78 s on 16 vCPUs (AMD EPYC).", "Together these used 41 vCPU-minutes."]}}